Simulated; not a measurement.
{"formula": "PbIn2NpBr8", "space_group": "P2/m", "property": "electric field gradients and quadrupole couplings", "method": {"name": "r²SCAN+U (U = 1 eV on Np)", "program": "dft", "known_error": "In our tests on 74 crystals, none a known magnet or with a U, 83 quadrupole couplings lay typically 10% from the measured ones, but small ones can be far off, and in four salts with nearly degenerate d orbitals Fe's Mössbauer splittings were mostly 1.6 to 3 times too large."}, "notes": ["The gradients are for atoms at rest. Vzz is the tensor's principal value of largest size. A coupling is the size of eQVzz/h, for the isotope's tabulated quadrupole moment Q (Stone, IAEA, INDC(NDS)-0833, 2021). A site's number counts its element's sites in the structure's order.", "Spin–orbit coupling is left out, which can move the gradients at and beside Pb, In and Np. In our tests it moved some heavy elements' by next to nothing, and Bi's in Bi₂Se₃ by over half.", "We haven't compared a gradient at Pb with measurement, so the known error doesn't cover it.", "The gradients are those of the magnetic state, whose order, uneven filling of the orbitals or slight distortion can give a site a gradient or an asymmetry that the structure's symmetry forbids. Where it makes a site's atoms differ, the largest is given. An NQR line leaves out the hyperfine field of that order, which would split it.", "The remaining notes are on the crystal's structure and ground state.", "The ground state's moments on neptunium are the spins alone, without the orbital moments that spin–orbit coupling brings. The real moments on neptunium, and their order, may be quite different, or they may vanish.", "Without spin–orbit coupling, the gap in r²SCAN+U of a compound of Pb, Bi or Po can be far wider than the real one, as it is in PbTe and Bi₂Te₃.", "r²SCAN+U can choose the wrong magnetic order, or give one to a crystal that really has none."], "caution": "The crystal's structure or ground state is in some doubt; see the notes after the results.", "values": {"sites": {"Pb": {"Vzz_1e21_V_per_m2": -15.3, "asymmetry": 0.69}, "In": {"Vzz_1e21_V_per_m2": 6.1, "asymmetry": 0.2, "isotope": "115In", "quadrupole_coupling_size_MHz": 114, "highest_NQR_line_MHz": 18.9}, "Np": {"Vzz_1e21_V_per_m2": null}, "Br1": {"Vzz_1e21_V_per_m2": 16.7, "asymmetry": 0.68, "Vzz_axis": "towards a neighbouring Pb", "isotope": "79Br", "quadrupole_coupling_size_MHz": 124, "highest_NQR_line_MHz": 66.8}, "Br2": {"Vzz_1e21_V_per_m2": 13.5, "asymmetry": 0.32, "Vzz_axis": "towards a neighbouring Np", "isotope": "79Br", "quadrupole_coupling_size_MHz": 101, "highest_NQR_line_MHz": 51.3}, "Br3": {"Vzz_1e21_V_per_m2": -15.0, "asymmetry": 0.14, "Vzz_axis": "at 85° to its shortest bond (to Np)", "isotope": "79Br", "quadrupole_coupling_size_MHz": 112, "highest_NQR_line_MHz": 56.3}}}, "structure": {"cell": {"a": 7.125, "b": 8.849, "c": 7.436, "beta": 91.94}, "sites": [["Pb", "1a", 0, 0, 0], ["In", "2l", 0.5, 0.2467, 0.5], ["Np", "1b", 0, 0.5, 0], ["Br", "2m", 0.2508, 0, 0.3343], ["Br", "2n", 0.1972, 0.5, 0.3194], ["Br", "4o", 0.2334, 0.2695, 0.8706]], "relaxed_in": "r²SCAN+U (U = 1 eV on Np)", "starting_structure": "a calculated one from the Alexandria database"}, "ground_state": {"method": "r²SCAN+U", "program": "dft", "energy_above_hull_meV_per_atom": 120, "magnetic_order": "ferromagnetic", "kind_of_order_is_decided_in_this_method": false}, "notes_on_the_results": {"notes": ["In 10²¹ V/m², Vzz comes out as −12.6 (asymmetry 0.79) at Np. That isn't given as a value, since the f shell may be partly filled, and this calculation can't be relied on for which of its orbitals are filled.", "By Löwdin's projections, Br1's p orbital along the axis of Vzz holds 1.69 electrons, and the two across it 1.86 each on average; Br2's p orbital along the axis of Vzz holds 1.64 electrons, and the two across it 1.81 each on average; Br3's p orbital along the axis of Vzz holds 1.87 electrons, and the two across it 1.72 each on average. These counts move charge from anions to cations, so they compare only between sites with like neighbours, and to about 0.03 electron. In our tests an imbalance of under 0.2 electron followed the gradient poorly.", "The remaining notes are on the crystal's structure and ground state.", "The magnetic order is undecided, since the lowest states are too close to rank with confidence.", "The magnetic order is in doubt, since the runs that ranked the orders may have filled the orbitals differently.", "The electrons with a U may settle in several states, and this is the lowest that a search found in this cell."]}, "run_times": {"this_property": ["r²SCAN+U single point with electric field gradients (12 atoms, 90 k-points, spin-polarised): 76 s on 16 vCPUs (Intel Xeon).", "r²SCAN+U single point (12 atoms, 90 k-points, spin-polarised): 35 s on 16 vCPUs (AMD EPYC).", "Together these used 30 vCPU-minutes."]}}